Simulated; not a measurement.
{"formula": "C2H2KN5O2", "space_group": "P2_1/c", "property": "orbital make-up of the electronic states", "method": {"name": "r²SCAN+rVV10, with Löwdin's projections of the states", "program": "our DFT code", "known_error": "In our tests on 61 crystals, our DFT code and VASP agreed within 0.05 eV on a centre and 1 point on a share nine times in ten, but another choice of orbitals often changes a share by 10 to 60% of itself, and typically moves a centre by 0.1 eV, or by 0.3 for an early metal's d and 0.7 for a metal's p."}, "notes": ["Our DFT code projects the states on free atoms' orbitals, made orthogonal by Löwdin's method, and our own script averages over energy, so counts and shares are approximate.", "A shell's centre is the mean energy of the middle 80% of its filled states, over all its element's atoms, and its marks are the means around their 10% and 90% points. Its count includes its share of the bonds, so a formally empty shell has one too.", "Energies are from the valence-band top, and states are counted down to −12 eV, or −17 for K 3p. A shell may have gaps between its marks, so its centre is a mean and needn't be a level. Weight in a distant band can pull a mark far out, and the centre too.", "The shares of the highest filled and the lowest empty state are means over any states that are degenerate with them. Those within 0.3 eV can differ, since a flatter band nearby can outweigh that state.", "The rest of the states lies in shells that aren't named, such as most elements' outer s, or in no orbital, as between the atoms. Most metals' empty p shells aren't projected on, so their neighbours' counts and shares take in part of that weight.", "The remaining notes are on the crystal's structure and ground state.", "The gap in r²SCAN+rVV10 is typically 20 to 30% too narrow, by our tests."], "caution": "Some of these results are doubtful; see the notes after them.", "structure": {"cell": {"a": 7.431, "b": 4.899, "c": 16.551, "beta": 108.48}, "sites": [["K", "4e", 0.2436, 0.0874, 0.2487], ["C", "4e", 0.2247, 0.0479, 0.5439], ["C", "4e", 0.394, 0.6808, 0.5777], ["O", "4e", 0.0504, 0.5291, 0.4153], ["O", "4e", 0.1578, 0.5961, 0.3084], ["N", "4e", 0.164, 0.6407, 0.3844], ["N", "4e", 0.2704, 0.0183, 0.6267], ["N", "4e", 0.2996, 0.6864, 0.9266], ["N", "4e", 0.2991, 0.6602, 0.0104], ["N", "4e", 0.3782, 0.7163, 0.1482], ["H", "4e", 0.1418, 0.2114, 0.5062], ["H", "4e", 0.4697, 0.4966, 0.5724]], "relaxed_in": "r²SCAN+rVV10", "starting_structure": "a measured one from the Crystallography Open Database"}, "values": {"filled_shells": {"K 3p": {"electrons_per_atom": 6.0, "centre_eV": -10.88, "lower_mark_eV": -11.0, "upper_mark_eV": -10.7}, "C 2p": {"electrons_per_atom": 2.6, "centre_eV": -5.03, "lower_mark_eV": -9.9, "upper_mark_eV": -0.5}, "O 2p": {"electrons_per_atom": 4.5, "centre_eV": -2.68, "lower_mark_eV": -7.7, "upper_mark_eV": -0.3}, "N 2p": {"electrons_per_atom": 3.1, "centre_eV": -4.27, "lower_mark_eV": -10.3, "upper_mark_eV": -0.4}, "H 1s": {"electrons_per_atom": 0.7, "centre_eV": -6.64, "lower_mark_eV": -9.7, "upper_mark_eV": -4.4}}, "shares_within_0.3_eV_of_the_valence_band_top_percent": {"N 2p": 62, "O 2p": 20, "C 2p": 9, "the rest": 9}, "shares_within_0.3_eV_of_the_conduction_band_bottom_percent": {"N 2p": 57, "O 2p": 35, "C 2p": 2, "H 1s": 1, "the rest": 5}, "shares_of_the_highest_filled_state_percent": {"N 2p": 64, "O 2p": 19, "C 2p": 7, "the rest": 10}, "shares_of_the_lowest_empty_state_percent": {"N 2p": 56, "O 2p": 34, "C 2p": 2, "H 1s": 1, "the rest": 7}}, "ground_state": {"method": "r²SCAN+rVV10", "program": "our DFT code", "energy_above_hull_meV_per_atom": 560, "magnetic_order": "none"}, "notes_on_the_results": {"notes": ["What a shell has below the lowest energy that is counted, as in the 2s bands of N, O and F, is left out, so its count can be short. That limit may run through a band here, so the marks and centres of N 2p may depend on it.", "The highest energy at which K 3p holds most of the states is −10.70 eV, and the next band begins 0.30 eV above that.", "The remaining notes are on the crystal's structure and ground state.", "Its volume ends 6% smaller and its cell's a ends 7% shorter than in the measured structure from which it began."]}, "run_times": {"this_property": ["Our DFT code, r²SCAN+rVV10 single point with density of states (48 atoms, 60 k-points, 384-point k-mesh for the density of states): 98 s on 16 vCPUs (AMD EPYC)."]}}